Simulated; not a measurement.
{"formula": "ZrCuGa2", "space_group": "P4/mmm", "property": "plasma frequency and Fermi velocity", "method": {"name": "r²SCAN", "program": "The DFT code and BoltzTraP2 26.3.1", "known_error": "In our tests on 28 metals, its plasma frequencies missed the measured ones by 13% in the median and were mostly too high, most of all in the magnets Fe and FeSn, at 1.7 and 2.6 times the measured."}, "notes": ["BoltzTraP2 interpolated the bands from 294 irreducible k-points. The sums over the Fermi surface are at 300 K, without spin–orbit coupling. The plasma frequency is Drude's, unscreened. All electrons are taken to have one mean free path λ, which isn't calculated. Correlations that make electrons heavier are left out."], "values": {"plasma_frequency_eV": 5.04, "rms_fermi_velocity_1e5_m_per_s": 6.88, "resistivity_times_mean_free_path_1e-16_ohm_m2": 14.6, "lowest_plasma_frequency_eV": 4.75, "highest_plasma_frequency_eV": 5.58, "resistivity_times_mean_free_path_along_best_axis_1e-16_ohm_m2": 11.4, "resistivity_times_mean_free_path_along_worst_axis_1e-16_ohm_m2": 17.0}, "structure": {"cell": {"a": 4.025, "c": 3.948}, "sites": [["Zr", "1a", 0, 0, 0], ["Cu", "1c", 0.5, 0.5, 0], ["Ga", "2e", 0, 0.5, 0.5]], "relaxed_in": "r²SCAN", "starting_structure": "a calculated one from the Alexandria database"}, "ground_state": {"method": "r²SCAN", "program": "dft", "energy_above_hull_meV_per_atom": 23, "magnetic_order": "none"}, "notes_on_the_results": {"notes": ["The plasma frequency is 4.75 eV in the ab plane and 5.58 along c, with a root mean square of 5.04. On their own k-mesh, these sums have 0.33 states per eV and atom at the Fermi level.", "The resistivity times λ is 17.0 × 10⁻¹⁶ Ω m² in the ab plane and 11.4 along c, with a harmonic mean of 14.6."]}, "run_times": {"this_property": ["r²SCAN single point with band energies, 3 runs (4 atoms, 686 k-points): from 9 s (bands at 115 k-points) to 15 s (bands at 320 k-points) on 4 vCPUs (AMD EPYC), summing to 36 s.", "BoltzTraP2, band interpolation and Boltzmann transport, 2 runs (4 atoms, 3 bands): 6 s (115 irreducible k-points) and 6 s (294 irreducible k-points) on 4 vCPUs (AMD EPYC).", "Together these used 3.2 vCPU-minutes."]}}